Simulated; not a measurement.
{"formula": "LaMgIn", "space_group": "P-62m", "property": "relaxed structure and formation energy", "method": {"name": "r²SCAN", "program": "dft", "known_error": "On alloys and other crystals with few anions or none in our tests, it missed measured formation enthalpies by 0.05 eV per atom and volumes by 1.5% on average. Its competing phases and elements may have used one too. Put on one zero, their energies agreed within 0.13 meV per atom in nine of ten, but about one magnetic run in fifty ended in another state."}, "notes": ["A learned potential took the relaxation's first steps, and DFT finished it. No distortion of lower symmetry was looked for, except any that an order of spins or orbitals brings, so the crystal may be unstable against one.", "The hull is built from a list of measured and predicted phases of these elements, in the same method. Most of those were relaxed by a learned potential and then loosely by DFT, which in a few left the potential's cell as it was.", "The states at the Fermi level are averaged over about 0.1 eV.", "A label such as In1 counts that element's sites, in the structure's order.", "The formation energy is relative to double hcp La, hcp Mg and tetragonal In."], "caution": "Some of these results are doubtful; see the notes after them.", "values": {"formation_energy_eV_per_atom": -0.542, "energy_above_hull_meV_per_atom": 0, "cohesive_energy_eV_per_atom": 3.22, "band_gap_eV": 0.0, "states_at_fermi_level_per_eV_per_atom": 0.14, "unenhanced_sommerfeld_coefficient_mJ_per_K2_per_mol_of_atoms": 0.32, "density_g_per_cm3": 5.36, "volume_Å3_per_atom": 28.71, "magnetic_order": "none", "dimensions_of_bonding": 3, "is_polar": false, "nearest_neighbours_Å": {"Mg–In": 3.05, "La–In": 3.36}, "neighbours": {"La": "5 In at 3.36 Å, 6 Mg (2 at 3.55 and 4 at 3.80 Å) and 4 La at 4.04 Å", "Mg": "4 In (2 at 3.05 and 2 at 3.07 Å), 2 Mg at 3.26 Å and 6 La (2 at 3.55 and 4 at 3.80 Å)", "In1": "6 Mg at 3.07 Å and 3 La at 3.36 Å", "In2": "3 Mg at 3.05 Å and 6 La at 3.36 Å"}, "lowest_mixture_of_other_formulas": [{"formula": "La3Mg4In4", "space_group": "Immm", "share_of_atoms": 0.733, "formation_energy_eV_per_atom": -0.523, "structure_is_from": "Alexandria"}, {"formula": "La5In3", "space_group": "I4/mcm", "share_of_atoms": 0.178, "formation_energy_eV_per_atom": -0.547, "structure_is_by_analogy": true}, {"formula": "LaMg3", "space_group": "Fm-3m", "share_of_atoms": 0.089, "formation_energy_eV_per_atom": -0.152, "structure_is_from": "the Materials Project"}], "energy_above_that_mixture_meV_per_atom": -48}, "structure": {"cell": {"a": 7.841, "c": 4.852}, "sites": [["La", "3f", 0.4289, 0, 0], ["Mg", "3g", 0.7598, 0, 0.5], ["In", "1a", 0, 0, 0], ["In", "2d", "1/3", "2/3", 0.5]], "relaxed_in": "r²SCAN", "before_relaxation": {"source": "a calculated one from the Alexandria database", "space_group": "P-62m", "cell": {"a": 7.83, "c": 4.864}, "sites": [["La", "3f", 0.4297, 0, 0], ["Mg", "3g", 0.7594, 0, 0.5], ["In", "1a", 0, 0, 0], ["In", "2d", "1/3", "2/3", 0.5]]}}, "notes_on_the_results": {"notes": ["Learned potentials relaxed some other structures of this formula and put them higher, and DFT didn't calculate them, so one may still be lower. The nearest is in space group P6_3/mmc, and is estimated to lie about 25 meV per atom higher.", "The relaxed crystal is itself among the listed phases, one built by analogy with a form of PrMgIn.", "No lower state came from starting with parallel spins.", "It has no gap, as the valence and conduction bands overlap, by at least 0.28 eV."]}, "run_times": {"relaxation_and_ground_state": ["The learned potential PET-MAD, first guess at the structure, which DFT may not use (9 atoms): 13 s on 4 vCPUs (Intel Xeon).", "r²SCAN single point, 5 runs (9 atoms): from 15 s (200 k-points, light settings) to 37 s (490 k-points) on 4 vCPUs (AMD EPYC), summing to 2.3 min.", "r²SCAN relaxation (9 atoms, 200 k-points, 5 steps): 33 s on 4 vCPUs (AMD EPYC).", "r²SCAN single point with band energies, 2 runs (9 atoms, 200 k-points): 15 s (bands at 108 k-points) and 21 s (bands at 256 k-points) on 16 vCPUs (AMD EPYC).", "r²SCAN single point with band energies, 2 runs (9 atoms, 200 k-points): 19 s (bands at 14 k-points) and 23 s (bands at 17 k-points) on 4 vCPUs (AMD EPYC).", "Together these used 25 vCPU-minutes."]}}